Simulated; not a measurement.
{"formula": "Ba3BiP", "space_group": "Pnma", "property": "effective masses", "method": {"name": "r²SCAN+rVV10 without spin–orbit coupling or phonons, as the bare bands' conductivity masses, averaged over each edge's carriers at 300 K", "program": "The DFT code and BoltzTraP2 26.3.1", "known_error": "Without spin–orbit coupling, masses in compounds of Tl, Pb, Bi, Po or At can be far off, and in our tests on two lead chalcogenides were about four times the measured ones or more."}, "notes": ["A carrier's mass is the harmonic mean over directions.", "The distance to the next band is the least at one k-point, among the states within 0.1 eV of the edge.", "Spin–orbit coupling on its heavy atoms can change the masses markedly."], "caution": "The crystal's structure or ground state is in some doubt; see the notes after the results.", "structure": {"cell": {"a": 8.824, "b": 11.883, "c": 8.239}, "sites": [["Ba", "4c", 0.0473, 0.25, 0.1125], ["Ba", "8d", 0.1937, 0.0573, 0.6896], ["Bi", "4c", 0.427, 0.25, 0.9758], ["P", "4a", 0, 0, 0]], "relaxed_in": "r²SCAN+rVV10", "starting_structure": "a guess, made by putting other elements into another crystal's structure, and relaxing or resizing it with learned potentials"}, "values": {"electron_mass_mₑ": 0.24, "electron_masses_by_direction_mₑ": {"along a": 0.2, "along c": 0.23, "along b": 0.29}, "electron_density_of_states_mass_mₑ": 0.22, "effective_density_of_conduction_states_at_300_K_per_cm3": 2.6e+18, "conduction_bottom_at": "Γ", "distance_to_the_next_conduction_band_eV": 0.43, "hole_mass_mₑ": 1.6, "hole_masses_by_direction_mₑ": {"along a": 1.4, "along b": 1.8, "along c": 1.8}, "hole_density_of_states_mass_mₑ": 2.2, "effective_density_of_valence_states_at_300_K_per_cm3": 8e+19, "valence_top_at": "Γ", "distance_to_the_next_valence_band_eV": 0.0}, "ground_state": {"method": "r²SCAN+rVV10", "program": "dft", "energy_above_hull_meV_per_atom": 0, "magnetic_order": "none"}, "notes_on_the_results": {"notes": ["The remaining notes are on the crystal's structure and ground state.", "Learned potentials relaxed some other structures of this formula and put them higher, and DFT didn't calculate them, so one may still be lower.", "Spin–orbit coupling narrows the gap in r²SCAN+rVV10 little, if at all. In our tests on such compounds of Pb, Bi or Po, that gap was typically 20 to 30% narrower than HSE06's, which may itself be too wide."]}, "run_times": {"this_property": ["r²SCAN+rVV10 single point with band energies, 6 runs (20 atoms, 36 k-points): from 14 s (bands at 20 k-points) to 83 s (bands at 320 k-points) on 16 vCPUs (AMD EPYC), summing to 5.1 min.", "BoltzTraP2, band interpolation and Boltzmann transport (20 atoms, 11 bands, 499 irreducible k-points): 7 s on 4 vCPUs (AMD EPYC).", "Together these used 82 vCPU-minutes."]}}